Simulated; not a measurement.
{"formula": "NiFeO3", "space_group": "R3", "property": "lattice thermal conductivity", "of": {"temperature_K": 300}, "method": {"name": "the phonons' Boltzmann equation with three-phonon, four-phonon and isotope scattering but none by spins, and wave-like tunnelling between branches, on forces from r²SCAN+U", "program": "The DFT code, phono3py 4.13 and FourPhonon 1.3, with our own scripts for the force constants", "known_error": "In our test of r²SCAN near 300 K on 44 crystals that are bonded in three dimensions, it lay typically 13% above single crystals' measured values and 50% above polycrystals', and one in ten was off by a factor of 2. None of those was a metal or a magnet, or held hydrogen."}, "notes": ["The conductivity is a mean over directions, for the perfect lattice as it is at 0 K, whether or not that survives to this temperature.", "The force constants were fitted to the forces in 140 randomly displaced supercells, with Born charges found by perturbation theory with PBEsol+U, on the crystal as relaxed in that, with a U of 3.5 eV on Fe and 6.2 eV on Ni.", "The forces are those of the ferrimagnetic state that was calculated, at 0 K. Heat that the spins carry is left out, and so is their scattering of phonons. That scattering would lower the lattice's part, above all where the spins are disordered. In our test at 300 K, MnF₂, MnO and MnTe, and NiO and Fe₂O₃ with a U, came out at 0.7 to 1.4 times their measured conductivities, but Cr₂O₃ at 3.4 times.", "The strongest bonds set the cubic forces' share, which says little of a loosely held atom.", "The carriers' medians are weighted by the heat that each mode carries, and that of the free path needn't be the product of the other two. These medians follow whichever modes still carry the heat, so more scattering can raise them.", "Branches are counted from the lowest at each wavevector.", "The phonons' mesh has 1,089 wavevectors, and a listed mode's share of the heat is that of all its equivalent wavevectors together. The modes nearest Γ also stand for the longer waves that the mesh misses, so their shares, and those of the lowest frequencies, depend on the mesh.", "Tunnelling between branches is in the conductivity, and is left out of the shares of the heat and of the medians.", "The crystal is taken as perfectly ordered, and any mixing of its elements on one kind of site, as in a solid solution, would usually lower the conductivity, and greatly if their masses differ widely.", "An element's sites are numbered in the order in which the structure lists them.", "The heat capacity and the diffusivity too are the vibrations' alone.", "Wavevectors q are in the reciprocal axes of the conventional cell.", "The remaining notes are on the crystal's structure and ground state.", "In our tests on oxides, the gap in r²SCAN with a U missed measured ones by 0.5 eV on average, and was about as often too wide as too narrow.", "r²SCAN+U can choose the wrong magnetic order, or give one to a crystal that really has none."], "caution": "The crystal's structure or ground state is in some doubt; see the notes after the results.", "structure": {"cell": {"a": 4.979, "c": 13.539}, "sites": [["Ni", "3a", 0, 0, 0], ["Ni", "3a", 0, 0, 0.2924], ["Fe", "3a", 0, 0, 0.5001], ["Fe", "3a", 0, 0, 0.7983], ["O", "9b", -0.002, 0.7036, 0.893], ["O", "9b", 0.0065, 0.367, 0.0662]], "relaxed_in": "r²SCAN+U (U = 2.4 eV on Ni and 2.5 eV on Fe)", "starting_structure": "a calculated one from the Materials Project"}, "values": {"conductivity_W_per_m_K": 12, "conductivity_by_axis_W_per_m_K": {"a": 12, "b": 12, "c": 11}, "isotopically_pure_conductivity_W_per_m_K": 12, "conductivity_in_100_nm_grains_W_per_m_K": 7.3, "conductivity_by_axis_within_one_100_nm_grain_W_per_m_K": {"a": 7.4, "b": 7.4, "c": 7.0}, "frequency_below_which_heat_is_carried_in_100_nm_grains_cm-1": {"50%": 111, "90%": 227}, "percent_of_heat_by_the_lowest_three_branches_in_100_nm_grains": 78, "lattice_thermal_diffusivity_mm2_per_s": 3.6, "isochoric_heat_capacity_MJ_per_m3_K": 3.28, "heat_carriers": {"median_free_path_nm": 47, "median_speed_km_per_s": 3.8, "median_lifetime_ps": 11, "percent_of_heat_capacity_that_carries_half_the_heat": 0.72}, "frequency_below_which_heat_is_carried_cm-1": {"50%": 86, "90%": 188}, "percent_of_heat_by_frequency_cm-1": {"0 to 50": 18, "50 to 75": 22, "75 to 100": 18, "100 to 125": 16, "125 to 150": 10, "150 to 175": 5, "175 to 200": 2, "200 to 225": 3, "225 to 250": 2, "over 250": 4}, "percent_of_heat_by_branch": {"1": 26, "2": 29, "3": 32, "4": 3, "5": 1, "6": 2, "7 to 30": 8}, "modes_that_carry_the_most_heat": [{"branch": 3, "at": "q = (1/11, 0, 0)", "equivalent_wavevectors": 6, "frequency_cm-1": 54, "speed_km_per_s": 7.6, "lifetime_ps": 47, "percent_of_heat": 8.8}, {"branch": 3, "at": "q = (0, 0, 1/3)", "equivalent_wavevectors": 2, "frequency_cm-1": 57, "speed_km_per_s": 6.8, "lifetime_ps": 50, "percent_of_heat": 3.5}, {"branch": 1, "at": "q = (1/11, 0, 0)", "equivalent_wavevectors": 6, "frequency_cm-1": 28, "speed_km_per_s": 4.0, "lifetime_ps": 62, "percent_of_heat": 3.3}, {"branch": 1, "at": "q = (0, 1/11, 1/3)", "equivalent_wavevectors": 6, "frequency_cm-1": 42, "speed_km_per_s": 3.9, "lifetime_ps": 64, "percent_of_heat": 3.1}, {"branch": 2, "at": "q = (1/11, 0, 0)", "equivalent_wavevectors": 6, "frequency_cm-1": 30, "speed_km_per_s": 4.0, "lifetime_ps": 56, "percent_of_heat": 3.0}, {"branch": 3, "at": "q = (1/11, 0, 1/3)", "equivalent_wavevectors": 6, "frequency_cm-1": 79, "speed_km_per_s": 7.1, "lifetime_ps": 15, "percent_of_heat": 2.5}, {"branch": 3, "at": "q = (1/11, 1/11, 0)", "equivalent_wavevectors": 6, "frequency_cm-1": 92, "speed_km_per_s": 7.3, "lifetime_ps": 17, "percent_of_heat": 2.4}, {"branch": 2, "at": "q = (0, 1/11, 1/3)", "equivalent_wavevectors": 6, "frequency_cm-1": 45, "speed_km_per_s": 4.1, "lifetime_ps": 38, "percent_of_heat": 2.1}], "heat_capacity_weighted_anharmonic_linewidth_percent_of_frequency": 1.4, "cubic_forces_at_classical_thermal_displacements_percent_of_harmonic": 17, "four_phonon_percent_of_heat_carrying_phonons_scattering": 3, "tunnelling_percent_of_conductivity": 3}, "ground_state": {"method": "r²SCAN+U", "program": "dft", "energy_above_hull_meV_per_atom": 93, "magnetic_order": "ferrimagnetic", "kind_of_order_is_decided_in_this_method": false}, "notes_on_the_results": {"notes": ["The conductivity would be 3% higher without four-phonon scattering, and unchanged in the relaxation-time approximation.", "Our own correction for the longest sound waves, which phono3py's mesh samples poorly, gives 14% of the conductivity.", "The grains' walls are taken to scatter every phonon. The conductivity in grains includes 0.31 W/(m K) of tunnelling, which was calculated again with the walls' scattering added to the modes' widths. The values by axis within one grain include tunnelling.", "By the fitted force constants, the lowest optical mode at Γ is 182 cm⁻¹, moving the atoms mostly along c, with 57% of its kinetic energy on Ni (29% on Ni2 and 27% on Ni1) and 39% on Fe (26% on Fe1 and 13% on Fe2); and the lowest mode of the waves that double the cell, at q = (0, 1/2, 1), is 130 cm⁻¹, with 40% of its kinetic energy on Fe (30% on Fe1 and 10% on Fe2), 39% on Ni (25% on Ni2 and 13% on Ni1) and 21% on O (11% on O2). A mode can be low because its atoms are heavy, so these shares needn't show which atom is held most loosely.", "A separate calculation of its harmonic spectrum, by frozen waves, found no imaginary mode at its own wavevectors.", "The remaining notes are on the crystal's structure and ground state.", "The magnetic order is undecided, since the runs disagree on how the lowest states rank."]}, "run_times": {"this_property": ["Drawing of randomly displaced supercells: 2 s on 4 vCPUs (AMD EPYC).", "r²SCAN+U single point, 146 runs (spin-polarised): from 10 s (30 atoms, 24 k-points) to 83 s (50 atoms, 50 k-points) on 16 vCPUs (AMD EPYC), summing to 56 min.", "PBEsol+U single point, 2 runs (10 atoms, spin-polarised): 11 s (98 k-points) and 27 s (8×8×8 k-mesh) on 4 vCPUs (AMD EPYC).", "PBEsol+U relaxation, 2 runs (10 atoms, spin-polarised): 11 s (432 k-points, 2 steps) and 17 s (6×6×6 k-mesh, 10 steps) on 16 vCPUs (AMD EPYC).", "PBEsol+U single point with band energies (10 atoms, 432 k-points, bands at 249 k-points, spin-polarised): 23 s on 16 vCPUs (AMD EPYC).", "PBEsol+U single point with band energies, 2 runs (10 atoms, 432 k-points, spin-polarised): 28 s (bands at 45 k-points) and 28 s (bands at 15 k-points) on 4 vCPUs (AMD EPYC).", "PBEsol+U DFPT permittivity and Born charges with their ground state (10 atoms, 245 k-points, further k-points of its own for the field's response, spin-polarised): 30 s on 16 vCPUs (AMD EPYC).", "phono3py and FourPhonon, phonon Boltzmann transport with three-phonon scattering and randomly sampled four-phonon processes, after a fit of force constants to given forces (10 atoms, 1,089 three-phonon q-points): 4.5 min on 16 vCPUs (AMD EPYC).", "Together these used 16 vCPU-hours."]}}